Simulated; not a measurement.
{"formula": "Cd2SnSiP4", "space_group": "I-4", "property": "point defect", "of": {"defect": "Si on Sn's site"}, "method": {"name": "DD-RSH-CAM supercell at one k-point, with the atoms held where r²SCAN left them after a search in PBEsol, and corrected for its size", "program": "VASP 6.6.1, with our DFT code for the band gap and the permittivities, and pydefect 0.10.1 for the correction", "known_error": "This sort of defect wasn't checked systematically, but donors' levels deeper than 0.1 eV were 0.4 eV from measured ones on average, and anion vacancies' 0.2 eV."}, "notes": ["Charges from +2 to −2 were calculated, in a supercell of 48 atoms whose images lie 10.7 Å apart. There, at one mean-value k-point, away from Γ, VASP relaxed 18 defect structures with PBEsol, and then, with r²SCAN, the best at each charge that the defect held. A relaxation stops, often at its first step in the second functional, once it is predicted to gain under 4 meV more in the first or 8 meV in the second, and that gain is counted. One that runs out of steps may have up to 50 meV left. The size correction (after Kumagai and Oba) uses a static permittivity of 12.7 to 13.0 by axis.", "An electron that might trap itself beside it wasn't sought. Only the nearest neighbours are listed, so longer bonds may be left out.", "The remaining notes are on the crystal's structure and ground state.", "The gap in r²SCAN is typically 20 to 30% too narrow, by our tests."], "structure": {"cell": {"a": 5.81, "c": 11.054}, "sites": [["Cd", "2a", 0, 0, 0], ["Cd", "2c", 0, 0.5, 0.25], ["Sn", "2b", 0, 0, 0.5], ["Si", "2d", 0, 0.5, 0.75], ["P", "8g", 0.2231, 0.2709, 0.6338]], "relaxed_in": "r²SCAN", "starting_structure": "a calculated one, made by putting other elements into a structure from the Materials Project or the Crystallography Open Database and relaxing it with the learned potential PET-OMat"}, "values": {"host_band_gap_eV": 1.97, "stable_charges": [0], "transition_levels": []}, "ground_state": {"method": "r²SCAN", "program": "our DFT code", "energy_above_hull_meV_per_atom": 4, "magnetic_order": "none"}, "notes_on_the_results": {"notes": ["VASP then ran DD-RSH-CAM on one of the defect's structures and on the perfect cell, with the atoms held. Those are the states that were stable in r²SCAN or might become so, and the hybrid hasn't tested any other charge. The valence-band top is the perfect cell's highest level, moved by r²SCAN's step from its k-point to the true top, and the gap of 2.0 eV is DD-RSH-CAM's by our DFT code. These values leave out spin–orbit coupling, which hardly changes the ground state's gap. DD-RSH-CAM's share of exact exchange falls from 100% at short range to 10% at long range, which is the inverse of the crystal's electronic permittivity, and is half way between at 0.4 Å.", "The defect is neutral at every Fermi level, with no level found in the gap. No positive state was found to be stable in the gap. No negative state was found to be stable in the gap.", "Counting from the valence-band top, the study from r²SCAN's energies, in HSE06's gap of 2.0 eV, has no level in the gap.", "At a charge of 0, it has 4 P at 2.29 Å, where Sn had 4 P at 2.52 Å."]}, "run_times": {"this_property": ["Our DFT code, r²SCAN DFPT permittivity and Born charges with their ground state (8 atoms, 75 k-points, 7×7×7 k-mesh for the density and further k-points of its own for the field's response): 35 s on 16 vCPUs (AMD EPYC).", "Our DFT code, RPA@r²SCAN dielectric matrix at one q-point with its ground state (8 atoms, 4 k-points, 778 empty bands, 150 eV screening cutoff): 14 s on 16 vCPUs (AMD EPYC).", "Our DFT code, DD-RSH-CAM single point (8 atoms, 4×4×4 k-mesh): 31 s on 16 vCPUs (AMD EPYC).", "Our DFT code, DD-RSH-CAM's screened stand-in single point with band energies (8 atoms, 4×4×4 k-mesh, bands at 2 k-points): 54 s on 16 vCPUs (AMD EPYC).", "Our DFT code, r²SCAN single point (8 atoms, 4×4×4 k-mesh): 9 s on 4 vCPUs (AMD EPYC).", "Our DFT code, HSE06 single point with band energies (8 atoms, 4×4×4 k-mesh, bands at 2 k-points): 47 s on 16 vCPUs (AMD EPYC).", "Our DFT code, r²SCAN single point with band energies (8 atoms, 5×5×5 k-mesh, bands at 4 k-points): 9 s on 4 vCPUs (AMD EPYC).", "Our DFT code, r²SCAN DFPT Γ-point phonons, permittivity and Born charges with their ground state (8 atoms, 75 k-points, 7×7×7 k-mesh for the density and further k-points of its own for the field's response): 45 s on 16 vCPUs (AMD EPYC).", "pydefect, finite-size charge corrections, 15 runs: 2 to 3 s each on 4 vCPUs (AMD EPYC), summing to 35 s.", "Its runs, timed or not, include those on the perfect crystal, and the semilocal search for the defect's structures."]}}